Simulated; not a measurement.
{"formula": "Na2MnVSe4", "space_group": "P2/m", "property": "orbital make-up of the electronic states", "method": {"name": "r²SCAN, with Löwdin's projections of the states", "program": "our DFT code", "known_error": "In our tests on 61 crystals, our DFT code and VASP agreed within 0.05 eV on a centre and 1 point on a share nine times in ten, but another choice of orbitals often changes a share by 10 to 60% of itself, and typically moves a centre by 0.1 eV, or by 0.3 for an early metal's d and 0.7 for a metal's p."}, "notes": ["Our DFT code projects the states on free atoms' orbitals, made orthogonal by Löwdin's method, and our own script averages over energy, so counts and shares are approximate.", "A shell's centre is the mean energy of the middle 80% of its filled states, over all its element's atoms, and its marks are the means around their 10% and 90% points. Its count includes its share of the bonds, so a formally empty shell has one too.", "Energies are from the Fermi level, and states are counted down to −12 eV, or −17 for V 3d and Se 4p. A shell may have gaps between its marks, so its centre is a mean and needn't be a level. Weight in a distant band can pull a mark far out, and the centre too.", "Densities of states are of both spins, and are converged to about 5%, except beside narrow peaks and in dips. Those at the Fermi level are averaged over about 0.1 eV, so beside a steep edge they take in its tail.", "The rest of the states lies in shells that aren't named, such as most elements' outer s, or in no orbital, as between the atoms. Most metals' empty p shells aren't projected on, so their neighbours' counts and shares take in part of that weight.", "These states are calculated without spin–orbit coupling, which would split Se 4p.", "The remaining notes are on the crystal's structure and ground state.", "Without a U, r²SCAN can turn an insulating sulfide or selenide with moments into a metal, as r²SCAN did GaV₄S₈ in our tests, though most such metals had no gap in HSE06 either.", "r²SCAN can give a metal moments that are too large, or that the real one lacks, and can choose the wrong order."], "structure": {"cell": {"a": 6.582, "b": 3.802, "c": 7.128, "beta": 108.28}, "sites": [["Na", "1a", 0, 0, 0], ["Na", "1e", 0.5, 0.5, 0], ["Mn", "1f", 0, 0.5, 0.5], ["V", "1g", 0.5, 0, 0.5], ["Se", "2m", 0.2361, 0, 0.7034], ["Se", "2n", 0.2703, 0.5, 0.2924]], "relaxed_in": "r²SCAN", "starting_structure": "a calculated one from the Alexandria database"}, "values": {"filled_shells": {"Mn 3d": {"electrons_per_atom": 5.3, "centre_eV": -3.5, "lower_mark_eV": -4.6, "upper_mark_eV": -1.8}, "V 3d": {"electrons_per_atom": 3.6, "centre_eV": -1.59, "lower_mark_eV": -4.3, "upper_mark_eV": -0.2}, "Se 4p": {"electrons_per_atom": 4.9, "centre_eV": -2.86, "lower_mark_eV": -4.6, "upper_mark_eV": -1.1}}, "states_at_the_fermi_level_per_eV_per_atom": 0.34, "mean_states_per_eV_per_atom_in_ranges_from_the_fermi_level": {"−1.5 to 0 eV": 0.45, "−0.3 to 0 eV": 0.51, "0 to 0.3 eV": 0.36, "0 to 1.5 eV": 0.19}, "shares_at_the_fermi_level_percent": {"V 3d": 46, "Se 4p": 42, "Mn 3d": 8, "the rest": 4}, "states_at_the_fermi_level_per_eV_per_atom_of_its_element": {"Mn 3d": 0.23, "V 3d": 1.26, "Se 4p": 0.29}}, "ground_state": {"method": "r²SCAN", "program": "our DFT code", "energy_above_hull_meV_per_atom": 0, "magnetic_order": "ferromagnetic"}, "notes_on_the_results": {"notes": ["Within 1.5 eV of the Fermi level the density of states, per eV and atom and averaged over about 0.1 eV, is highest (0.64) at −0.30 eV. Unaveraged, it is under 0.002, as in a gap or a very light band, from about +0.98 to +1.23 eV."]}, "run_times": {"this_property": ["Our DFT code, r²SCAN single point with density of states (8 atoms, 324 k-points, 1,870-point k-mesh for the density of states, spin-polarised): 73 s on 16 vCPUs (Intel Xeon)."]}}